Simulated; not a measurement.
{"conductor": "WC (WC type)", "space_group": "P-6m2 (187)", "shape": "a free-standing (10-10) film whose faces are the two unlike sides of one cut, with the upper ending in C", "atoms_in_the_bare_cut's_repeat": "W3C3", "nominal_thickness_nm_at_r²SCAN's_lattice": 0.76, "series": ["The (10-10) films of WC (WC type) whose faces are the two unlike sides of one cut, with the upper ending in C", "Conductors' bare films of about 0.7 nm in thickness"], "about": "The ballistic conductance counts the channels that are open along the current, with the atoms at rest. It's the most that this perfect periodic structure could pass, with ideal contacts, and isn't a resistivity: a real line conducts far less once it's longer than a mean free path, and roughness can scatter its surface's states most.", "method": "Plane-wave PAW DFT in VASP, in r²SCAN, PBEsol, RPBE and PBEsol+SOC, at 450 eV, with the datasets C and W_sv, about 15 Å of vacuum and no dipole correction. The structure is r²SCAN's, and in PBEsol and RPBE it's scaled evenly to that method's own bulk volume, without being relaxed again. PBEsol+SOC adds spin–orbit coupling to PBEsol's converged potential, without further self-consistency. The self-consistent run, which gives the work function, has a Gaussian smearing of 0.06 eV, and k-points that span 60 Å or more. In its fixed potential we took the bands and their slopes at 3044 k-points in r²SCAN, on a mesh that is 3 times as fine near the Fermi level. Our own script then continued each level linearly across its cell of that mesh, found the chemical potential at 300 K, and averaged the number of open channels over the electrons' energies. The bulk's values are calculated likewise, along the same direction. The nominal thickness is that of a layer that holds the conductor's atoms at the bulk's mean volume for an atom. The excess energy is at 0 K, over as much of the bulk crystal as its atoms make. 1 fΩ m² is 10⁻¹⁵ Ω m², and one quantum is 77.5 µS.", "structure_found_by": "It's a flat cut through the crystal. It keeps r²SCAN's bulk lattice along its plane, in the shortest repeat. PBEsol relaxed all its atoms, both as cut and from a shaken start with no symmetry. The shaken one ended no lower, to within 4 meV, so r²SCAN then relaxed the other. Longer repeats and other packings weren't searched, so it needn't be the lowest form, and a real film might reconstruct or break up. r²SCAN's relaxation has 0.1 eV of smearing, and k-points that span 40 Å or more. With those it also tried a start with parallel moments and one with mixed signs, and larger moments where a start didn't settle. The cell is 0.021 eV lower with moments, so it was relaxed again with them, and the other methods start from those. Each method's final run also started from larger moments, whose state is taken, with no further relaxation, if it's over 3 meV lower. Another magnetic order may be lower still.", "tests": "Our sums gave free electrons' exact conductance within 1% in one, two and three dimensions, but they can miscount at a node or a small gap, usually upwards, unless the mesh there is very fine. Several metals' bulk conductances are within about 1% of those that a second code, our DFT code, gave by another method, and CoSi's and CuAl2's within 3%. A finer mesh moved most tested bulks' by at most about 1%. In seven films, of Cu, Ru, Mo, NiAl, MoP, CoSi and NbAs, a cutoff of 600 eV, 5 Å more vacuum, denser k-points or a finer mesh for the bands moved r²SCAN's conductance by at most 1.1%, its excess energy by 0.4% and its work function by 0.03 eV (0.7%). ", "lab_check": "The conductance hasn't been checked against measurements. The work functions missed our check, on 24 clean faces of ten elements, in films of 1.5 nm or more, against Derry, Kern and Worth's recommended values (as arXiv:1902.07811 quotes them). On average r²SCAN's were 0.28 eV (5.9%) off, PBEsol's 0.20 eV (4.2%) and RPBE's 0.41 eV (8.7%), mostly too low, where our mark was 5%. Their changes between faces were 38 to 43% off, against a mark of 35%, though about 89% had the right sign.", "doubts": ["Some of these results are doubtful; see the notes after them."], "results": {"r²SCAN": {"ballistic_conductance_along": {"[0001]": {"in_quanta_of_2e2_over_h_per_nm_of_width": 8.79, "per_area_of_the_cross_section_per_fOhm_m2": 0.899, "the_bulk's_per_fOhm_m2": 0.221, "over_the_bulk's": 4.06, "quanta_with_the_chemical_potential_shifted_by_eV": {"-0.2": 7.66, "-0.1": 8.13, "+0.1": 8.54, "+0.2": 8.36}, "percent_in_the_up_spin": 51, "conductivity_over_the_bulk's_if_all_states_had_one_lifetime": 2.9}, "[1-210]": {"in_quanta_of_2e2_over_h_per_nm_of_width": 10.2, "per_area_of_the_cross_section_per_fOhm_m2": 1.04, "the_bulk's_per_fOhm_m2": 0.264, "over_the_bulk's": 3.94, "quanta_with_the_chemical_potential_shifted_by_eV": {"-0.2": 12.1, "-0.1": 11.6, "+0.1": 9.0, "+0.2": 8.05}, "percent_in_the_up_spin": 43, "conductivity_over_the_bulk's_if_all_states_had_one_lifetime": 3.92}}, "density_of_states_at_the_chemical_potential_per_eV_and_atom_of_the_conductor": 0.541, "the_bulk's_density_of_states": 0.135, "mean_of_the_two_faces'_work_functions_eV": 5.39, "excess_energy_eV_per_atom": 0.679, "excess_energy_per_nominal_surface_J_m2": 3.94, "moments_in_the_atoms'_spheres_muB": {"least": -0.04, "most": 0.21, "sum": 0.31}}, "PBEsol": {"lengths_scaled_by": 0.9952, "ballistic_conductance_along": {"[0001]": {"in_quanta_of_2e2_over_h_per_nm_of_width": 9.99, "per_area_of_the_cross_section_per_fOhm_m2": 1.03, "the_bulk's_per_fOhm_m2": 0.245, "over_the_bulk's": 4.19, "quanta_with_the_chemical_potential_shifted_by_eV": {"-0.2": 8.73, "-0.1": 9.56, "+0.1": 10.2, "+0.2": 9.49}, "conductivity_over_the_bulk's_if_all_states_had_one_lifetime": 2.87}, "[1-210]": {"in_quanta_of_2e2_over_h_per_nm_of_width": 11.6, "per_area_of_the_cross_section_per_fOhm_m2": 1.19, "the_bulk's_per_fOhm_m2": 0.303, "over_the_bulk's": 3.93, "quanta_with_the_chemical_potential_shifted_by_eV": {"-0.2": 13.2, "-0.1": 12.9, "+0.1": 9.22, "+0.2": 7.81}, "conductivity_over_the_bulk's_if_all_states_had_one_lifetime": 3.42}}, "density_of_states_at_the_chemical_potential_per_eV_and_atom_of_the_conductor": 0.645, "the_bulk's_density_of_states": 0.15, "mean_of_the_two_faces'_work_functions_eV": 5.38, "excess_energy_eV_per_atom": 0.688, "excess_energy_per_nominal_surface_J_m2": 4.03, "moments_in_the_atoms'_spheres_muB": "none"}, "RPBE": {"lengths_scaled_by": 1.0065, "ballistic_conductance_along": {"[0001]": {"in_quanta_of_2e2_over_h_per_nm_of_width": 9.7, "per_area_of_the_cross_section_per_fOhm_m2": 0.986, "the_bulk's_per_fOhm_m2": 0.229, "over_the_bulk's": 4.31, "quanta_with_the_chemical_potential_shifted_by_eV": {"-0.2": 8.52, "-0.1": 9.42, "+0.1": 9.9, "+0.2": 9.31}, "conductivity_over_the_bulk's_if_all_states_had_one_lifetime": 2.92}, "[1-210]": {"in_quanta_of_2e2_over_h_per_nm_of_width": 11.1, "per_area_of_the_cross_section_per_fOhm_m2": 1.13, "the_bulk's_per_fOhm_m2": 0.275, "over_the_bulk's": 4.1, "quanta_with_the_chemical_potential_shifted_by_eV": {"-0.2": 13.2, "-0.1": 12.9, "+0.1": 9.21, "+0.2": 7.61}, "conductivity_over_the_bulk's_if_all_states_had_one_lifetime": 3.66}}, "density_of_states_at_the_chemical_potential_per_eV_and_atom_of_the_conductor": 0.672, "the_bulk's_density_of_states": 0.151, "mean_of_the_two_faces'_work_functions_eV": 5.15, "excess_energy_eV_per_atom": 0.602, "excess_energy_per_nominal_surface_J_m2": 3.45, "moments_in_the_atoms'_spheres_muB": "none"}, "PBEsol+SOC": {"lengths_scaled_by": 0.9952, "ballistic_conductance_along": {"[0001]": {"in_quanta_of_2e2_over_h_per_nm_of_width": 9.19, "per_area_of_the_cross_section_per_fOhm_m2": 0.945, "the_bulk's_per_fOhm_m2": 0.239, "over_the_bulk's": 3.95, "quanta_with_the_chemical_potential_shifted_by_eV": {"-0.2": 8.66, "-0.1": 9.43, "+0.1": 8.82, "+0.2": 8.84}, "conductivity_over_the_bulk's_if_all_states_had_one_lifetime": 2.66}, "[1-210]": {"in_quanta_of_2e2_over_h_per_nm_of_width": 11.0, "per_area_of_the_cross_section_per_fOhm_m2": 1.13, "the_bulk's_per_fOhm_m2": 0.298, "over_the_bulk's": 3.77, "quanta_with_the_chemical_potential_shifted_by_eV": {"-0.2": 12.0, "-0.1": 12.2, "+0.1": 9.09, "+0.2": 7.89}, "conductivity_over_the_bulk's_if_all_states_had_one_lifetime": 3.32}}, "density_of_states_at_the_chemical_potential_per_eV_and_atom_of_the_conductor": 0.703, "the_bulk's_density_of_states": 0.156}}, "agreement_on_the_conductance_per_area": {"[0001]": {"range_across_methods_as_percent_of_their_mean": 13, "it_is": "above the bulk's in every method"}, "[1-210]": {"range_across_methods_as_percent_of_their_mean": 13, "it_is": "above the bulk's in every method"}}, "inside_the_film": {"about": "In r²SCAN. The shares of the conductance along [0001] weigh each state by its projections on the atoms' spheres, which favour d orbitals.", "layers": 6, "spacings_of_the_top_layers_in_the_bulk_and_here_A": [[0.842, 0.618], [1.684, 1.704], [0.842, 0.838]], "percent_of_the_conductance_by_layer_from_the_top": [["C", 9.7], ["W", 12.2], ["C", 3.4], ["W", 14.9], ["C", 3.9], ["W", 55.9]]}, "structure_in_r²SCAN": {"repeat_A": [[2.8405, 0.0, 0.0], [0.0, 2.9164, 0.0]], "currents'_directions": {"[0001]": [1.0, 0.0, 0.0], "[1-210]": [0.0, -1.0, 0.0]}, "atoms_A": [["W", 2.84, 0.0, 7.589], ["C", 1.42, -1.458, 8.36], ["W", 2.84, -1.458, 10.053], ["C", 1.42, 0.0, 10.891], ["W", 2.84, 0.0, 12.595], ["C", 1.42, -1.458, 13.213]], "their_moments_muB": [0.06, 0.0, 0.03, 0.02, -0.04, 0.21]}, "notes_on_the_results": {"doubts": ["A start with moments didn't settle or gave no result, so a lower magnetic state may be missed.", "It has moments in r²SCAN, unlike the bulk in these runs. r²SCAN tends to overestimate a metal's moments, so they may be too large or spurious.", "The methods differ by over half on the largest moment, which is part of their spread."]}, "run_times": ["r²SCAN relaxation of a bulk crystal, in VASP, 2 runs (2 atoms): 16 to 41 s each on 16 vCPUs (AMD EPYC, Intel Xeon).", "r²SCAN bands of a bulk crystal, in VASP (2 atoms): 1,062 s on 16 vCPUs (AMD EPYC).", "PBEsol relaxation of a bulk crystal, in VASP, 2 runs (2 atoms): 11 to 50 s each on 16 vCPUs (AMD EPYC, Intel Xeon).", "PBEsol bands of a bulk crystal, in VASP (2 atoms): 257 s on 16 vCPUs (AMD EPYC).", "RPBE relaxation of a bulk crystal, in VASP, 2 runs (2 atoms): 10 to 38 s each on 16 vCPUs (AMD EPYC, Intel Xeon).", "RPBE bands of a bulk crystal, in VASP (2 atoms): 310 s on 16 vCPUs (AMD EPYC).", "PBEsol bands with spin–orbit coupling of a bulk crystal, in VASP (2 atoms): 1,563 s on 16 vCPUs (AMD EPYC).", "PBEsol relaxation of a film, in VASP, 2 runs (6 atoms): 155 to 174 s each on 16 vCPUs (AMD EPYC, Intel Xeon).", "r²SCAN relaxation of a film, in VASP, 2 runs (6 atoms): 238 to 273 s each on 16 vCPUs (AMD EPYC, Intel Xeon).", "r²SCAN single point of a film, in VASP, 5 runs (6 atoms): 446 to 1,715 s each on 16 vCPUs (AMD EPYC, Intel Xeon).", "r²SCAN bands of a film, in VASP (6 atoms): 5,325 s on 16 vCPUs (AMD EPYC).", "r²SCAN single point of a bulk crystal, in VASP (2 atoms): 152 s on 16 vCPUs (AMD EPYC).", "PBEsol bands of a film, in VASP (6 atoms): 5,019 s on 16 vCPUs (AMD EPYC).", "PBEsol single point of a film, in VASP (6 atoms): 137 s on 16 vCPUs (AMD EPYC).", "PBEsol single point of a bulk crystal, in VASP (2 atoms): 54 s on 16 vCPUs (AMD EPYC).", "RPBE bands of a film, in VASP (6 atoms): 1,962 s on 16 vCPUs (AMD EPYC).", "RPBE single point of a film, in VASP (6 atoms): 102 s on 16 vCPUs (Intel Xeon).", "RPBE single point of a bulk crystal, in VASP (2 atoms): 43 s on 16 vCPUs (AMD EPYC).", "PBEsol bands with spin–orbit coupling of a film, in VASP (6 atoms): 7,615 s on 16 vCPUs (AMD EPYC)."]}